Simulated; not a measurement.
{"formula": "Al2Sn(BO3)2F2", "space_group": "I4_1/amd", "property": "point defect", "of": {"defect": "Sn vacancy"}, "method": {"name": "HSE06 supercell at one k-point, with the atoms held where r²SCAN left them after a search in PBEsol, and corrected for its size", "program": "VASP 6.6.1, with our DFT code for the band gap and the permittivities, and pydefect 0.10.1 for the correction", "known_error": "This sort of defect wasn't checked systematically, but donors' levels deeper than 0.1 eV were 0.3 eV from measured ones on average, and anion vacancies' 0.5 eV; it binds localised holes less deeply than our study in r²SCAN, by up to 2 eV in the widest gaps."}, "notes": ["Charges from +2 to −2 were calculated, in a supercell of 52 atoms whose images lie 9.8 Å apart. There, at one mean-value k-point, away from Γ, VASP relaxed 20 defect structures with PBEsol, and then, with r²SCAN, the best at each charge that the defect held. A relaxation stops, often at its first step in the second functional, once it is predicted to gain under 4 meV more in the first or 8 meV in the second, and that gain is counted. One that runs out of steps may have up to 50 meV left. The size correction (after Kumagai and Oba) uses a static permittivity of 4.4 to 6.1 by axis.", "At a charge of 0 or above, the vacancy's holes can bond the anions around it in many ways. So further starting structures brought those anions together, or moved one towards the empty site. The most promising new structures, if any, were also relaxed in r²SCAN, and count where it finds them clearly lower. A still lower one isn't ruled out.", "The remaining notes are on the crystal's structure and ground state.", "The gap in r²SCAN is typically 20 to 30% too narrow, by our tests."], "caution": "Some of these results are doubtful; see the notes after them.", "values": {"host_band_gap_eV": 5.33, "stable_charges": [0, -1, -2], "further_charges_may_be_stable": true, "transition_levels": [{"charges": "0/-1", "above_valence_band_eV": null, "below_conduction_band_eV": null}, {"charges": "-1/-2", "above_valence_band_eV": 1.14, "below_conduction_band_eV": 4.19}]}, "structure": {"origin_choice": 2, "cell": {"a": 11.868, "c": 10.301}, "sites": [["Al", "16f", 0.1229, 0, 0], ["Sn", "8e", 0, 0.25, 0.1565], ["B", "16h", 0, 0.0851, 0.7761], ["O", "16h", 0, 0.0138, 0.8801], ["O", "32i", 0.0957, 0.1276, 0.72], ["F", "16g", 0.2294, 0.4794, 0.875]], "relaxed_in": "r²SCAN", "starting_structure": "a measured one from the Crystallography Open Database"}, "ground_state": {"method": "r²SCAN", "program": "our DFT code", "energy_above_hull_meV_per_atom": 0, "magnetic_order": "none"}, "notes_on_the_results": {"notes": ["VASP then ran HSE06 on two of the defect's structures and on the perfect cell, with the atoms held. Those are the states that were stable in r²SCAN or might become so, and the hybrid hasn't tested any other charge. The valence-band top is the perfect cell's highest level, moved by r²SCAN's step from its k-point to the true top, and the gap of 5.3 eV is HSE06's by our DFT code. These values leave out spin–orbit coupling, which narrows the ground state's gap by 0.02 eV.", "As the Fermi level rises through the gap, the defect's charge goes from 0 to −1, then −2. (0/−1) isn't settled: at a charge of 0, a further hole may well be held like the one before it, but this method can't show by how much. (−1/−2) lies 1.14 eV above the valence-band top and 4.19 eV below the conduction-band bottom. It isn't known whether the defect can turn positive.", "Counting from the valence-band top, the study from r²SCAN's energies, in the same gap, has (0/−1) not settled; (−1/−2) at 2.91 eV. That study's energy at a charge of −1 isn't plain r²SCAN's, whose self-interaction tends to spread a carrier. The trapped hole's energy is taken from its orbital, as calculated in the same structure without that carrier.", "At a charge of −2, its 4 nearest O (at first 2.26 Å away) move about 0.15 Å outwards, and its 2 nearest B (at first 2.71 Å away) move about 0.05 Å inwards. At a charge of −1, with one unpaired electron and 77% of the atoms' spin on one O, its 4 nearest O (at first 2.26 Å away) move about 0.1 Å outwards, and its 2 nearest B (at first 2.71 Å away) move by under 0.05 Å on average.", "With self-interaction taken out, the study in r²SCAN traps a hole 2.91 eV from the valence-band top, at a charge of −1. Methods can differ by half an eV or more on such a carrier, even on one structure.", "HSE06 often makes so wide a gap too narrow, by a few tenths of an eV or, in the widest, by over 2 eV, so levels may lie further from one edge or both than is given, and one just inside the true gap may be missed."]}, "run_times": {"this_property": ["Our DFT code, r²SCAN single point (52 atoms, 3×3×3 k-mesh): 24 s on 4 vCPUs (AMD EPYC).", "Our DFT code, HSE06 single point (52 atoms, 2×2×2 k-mesh): 1.7 min on 16 vCPUs (AMD EPYC).", "Our DFT code, r²SCAN single point with band energies (52 atoms, 3×3×3 k-mesh, bands at 4 k-points): 11 s on 16 vCPUs (AMD EPYC).", "Our DFT code, r²SCAN DFPT Γ-point phonons, permittivity and Born charges with their ground state (52 atoms, 3×3×3 k-mesh, further k-points of its own for the field's response): 2.6 min on 16 vCPUs (AMD EPYC).", "pydefect, finite-size charge corrections, 25 runs: 2 to 3 s each on 4 vCPUs, summing to 58 s.", "Its runs, timed or not, include those on the perfect crystal, and the semilocal search for the defect's structures."]}}